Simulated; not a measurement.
{"formula": "Sc3Sn", "space_group": "I4/mmm", "property": "relaxed structure and formation energy", "method": {"name": "r²SCAN", "program": "dft", "known_error": "On alloys and other crystals with few anions or none in our tests, it missed measured formation enthalpies by 0.05 eV per atom and volumes by 1.5% on average. Its competing phases and elements may have used any of our builds. Put on one zero, their energies agreed within 0.13 meV per atom in nine of ten, but about one magnetic run in fifty ended in another state."}, "notes": ["A learned potential took the relaxation's first steps, and DFT finished it. No distortion of lower symmetry was looked for, except any that an order of spins or orbitals brings, so the crystal may be unstable against one.", "The values with spin–orbit coupling rest on a further run, with no atom moved and the spins started along c. All the others leave it out.", "The hull is built from a list of measured and predicted phases of these elements, in the same method. Most of those were relaxed by a learned potential and then loosely by DFT, which in a few left the potential's cell as it was.", "In our tests the cohesive energies of 22 transition metals missed by 0.4 eV per atom on average, and a compound carries its elements' errors in proportion.", "The states at the Fermi level are averaged over about 0.1 eV.", "A label such as Sc1 counts that element's sites, in the structure's order.", "The formation energy is relative to hcp Sc (ferromagnetic in r²SCAN, unlike the real metal; the moments lower that metal by about 40 meV per Sc atom) and grey Sn.", "r²SCAN puts grey tin, the reference for Sn, about 0.1 eV per atom too far below white tin, the metal (against the real difference in Mehl et al., arXiv:2010.07168). So a metal's formation energy can be about 0.1 eV too high for each Sn atom, as our fit to measured intermetallics also finds, with a wide scatter. That changes its energy above the hull only where elemental Sn is a competing phase."], "caution": "Some of these results are doubtful; see the notes after them.", "values": {"formation_energy_eV_per_atom": -0.455, "energy_above_hull_meV_per_atom": 55, "cohesive_energy_eV_per_atom": 4.29, "band_gap_eV": 0.0, "states_at_fermi_level_per_eV_per_atom": 0.95, "unenhanced_sommerfeld_coefficient_mJ_per_K2_per_mol_of_atoms": 2.23, "density_g_per_cm3": 4.58, "volume_Å3_per_atom": 22.98, "magnetic_order": "ferromagnetic", "kind_of_order_is_decided_in_this_method": false, "net_moment_μB_per_formula_unit": 0.94, "formation_energy_with_spin_orbit_eV_per_atom": -0.455, "band_gap_with_spin_orbit_eV": 0.0, "states_at_fermi_level_with_spin_orbit_per_eV_per_atom": 0.95, "dimensions_of_bonding": 3, "is_polar": false, "nearest_neighbours_Å": {"Sc–Sc": 3.06, "Sc–Sn": 3.06}, "neighbours": {"Sc1": "4 Sn at 3.06 Å and 8 Sc at 3.27 Å [cuboctahedron]", "Sc2": "8 Sc (4 at 3.06 and 4 at 3.27 Å) and 4 Sn at 3.27 Å [cuboctahedron]", "Sn": "12 Sc (4 at 3.06 and 8 at 3.27 Å) [cuboctahedron]"}, "lowest_mixture_of_other_formulas": [{"formula": "Sc5Sn3", "space_group": "P6_3/mcm", "share_of_atoms": 0.667, "formation_energy_eV_per_atom": -0.753, "structure_is_from": "the Materials Project"}, {"formula": "Sc", "share_of_atoms": 0.333}], "energy_above_that_mixture_meV_per_atom": 47}, "structure": {"cell": {"a": 4.331, "c": 9.803}, "sites": [["Sc", "2a", 0, 0, 0], ["Sc", "4d", 0, 0.5, 0.25], ["Sn", "2b", 0, 0, 0.5]], "relaxed_in": "r²SCAN", "before_relaxation": {"source": "a calculated one from the Alexandria database", "space_group": "I4/mmm", "cell": {"a": 4.337, "c": 9.767}, "sites": [["Sc", "2a", 0, 0, 0], ["Sc", "4d", 0, 0.5, 0.25], ["Sn", "2b", 0, 0, 0.5]]}}, "notes_on_the_results": {"notes": ["The crystal lies 55 meV per atom above another structure of this formula, one from the Materials Project in space group P6_3/mmc. That structure has a formation energy of −0.509 eV per atom and 22.8 Å³ per atom, and is listed with 8 atoms in its primitive cell. On its own mesh of k-points, that structure's gap is zero in r²SCAN.", "The relaxed crystal is itself among the listed phases, one built by analogy.", "The magnetic order is undecided, since the lowest states are too close to rank with confidence. DFT often gives a metal weak moments that the real one lacks, so this one's may not be real."]}, "run_times": {"relaxation_and_ground_state": ["The learned potential PET-MAD, first guess at the structure, which DFT may not use (4 atoms): 7 s on 4 vCPUs (AMD EPYC).", "r²SCAN single point, 11 runs: from 4 s (4 atoms, 400 k-points, light settings) to 67 s (8 atoms, 216 k-points, spin-polarised, light settings) on 4 vCPUs (Intel Xeon), summing to 3.0 min.", "r²SCAN single point, 3 runs (8 atoms, spin-polarised, light settings): from 5 s (256 k-points) to 12 s (216 k-points) on 16 vCPUs, summing to 24 s.", "r²SCAN relaxation (4 atoms, 400 k-points, spin-polarised, 5 steps): 11 s on 4 vCPUs (Intel Xeon).", "r²SCAN relaxation, 4 runs (spin-polarised): from 5 s (8 atoms, 196 k-points, 2 steps) to 24 s (8 atoms, 1,152 k-points, 4 steps) on 16 vCPUs, summing to 54 s.", "r²SCAN single point with band energies (4 atoms, 2,304 k-points, bands at 210 k-points, spin-polarised): 6 s on 16 vCPUs (AMD EPYC).", "r²SCAN single point with density of states (4 atoms, 1,728 k-points, spin-polarised): 6 s on 16 vCPUs (AMD EPYC).", "r²SCAN+SOC single point with density of states (4 atoms, 1,728 k-points): 31 s on 16 vCPUs (Intel Xeon).", "Together these used 45 vCPU-minutes."]}}